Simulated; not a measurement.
{"material": "amorphous B₅₈Si₂₄Y₁₈ oxide", "nominal_atomic_percent": {"B": 22.14, "O": 61.83, "Si": 9.16, "Y": 6.87}, "how_its_cells_were_made": "The learned potential PET-MAD-S 1.6 cooled 6 melts of about 100 atoms (starting temperature 3900 to 4300 K) at 110 to 120 K/ps, with its pressure corrected to DFT's, to 45% of their starting temperature, and then to 300 K in a few ps. VASP, in r²SCAN+rVV10 without spin, then relaxed each glass's atoms and volume at 0 K. Springs kept the hot anions from pairing. So fast a quench leaves more disorder than a real glass has, and the composition may really crystallise or unmix.", "cell": "Number 2 of 6. One cell's values scatter about the glass's.", "atoms_in_the_cell": {"B": 21, "O": 60, "Si": 9, "Y": 7}, "structure": {"method": "A learned potential's quench, last relaxed in r²SCAN+rVV10 by our DFT code.", "cubic_cell_side_angstrom": 10.377, "positions_angstrom": {"B": [[5.9, 0.89, 0.69], [4.69, 4.24, 10.04], [2.19, 8.44, 3.05], [6.56, 7.19, 8.58], [9.16, 2.89, 2.54], [2.34, 7.13, 5.05], [0.6, 2.44, 6.73], [7.65, 5.86, 6.9], [2.91, 9.28, 5.15], [7.97, 7.77, 5.29], [6.69, 1.11, 4.91], [0.04, 5.08, 3.64], [4.53, 9.27, 0.75], [1.32, 8.16, 9.11], [0.33, 1.83, 0.56], [4.63, 2.01, 9.09], [5.7, 6.83, 4.55], [8.44, 4.74, 5.09], [10.14, 6.17, 1.44], [8.95, 1.01, 7.61], [5.63, 7.57, 2.21]], "O": [[9.72, 5.81, 2.73], [9.43, 2.73, 3.82], [2.5, 10.18, 6.07], [5.89, 0.69, 5.93], [4.29, 1.15, 8.13], [5.05, 1.39, 1.7], [2.56, 5.79, 5.62], [4.57, 8.1, 1.49], [9.39, 4.38, 9.5], [9.59, 1.06, 0.05], [6.95, 7.74, 1.96], [5.68, 9.87, 0.34], [7.49, 4.81, 4.13], [3.86, 5.99, 7.85], [1.26, 0.89, 1.27], [9.09, 9.89, 2.29], [1.5, 2.38, 5.75], [7.87, 3.29, 2.11], [3.38, 8.04, 5.48], [6.17, 8.3, 7.99], [8.94, 8.61, 4.79], [0.57, 7.8, 8.05], [3.6, 1.84, 3.87], [1.55, 5.11, 8.8], [9.21, 6.89, 0.72], [1.03, 9.35, 9.77], [6.8, 5.98, 7.89], [1.02, 7.56, 5.46], [2.44, 7.47, 9.52], [2.61, 9.51, 3.79], [4.17, 3.79, 6.39], [5.23, 6.03, 5.53], [10.29, 1.31, 7.18], [5.82, 1.66, 9.77], [5.19, 6.78, 3.27], [0.99, 5.85, 1.01], [5.3, 3.78, 2.82], [2.96, 3.22, 1.88], [8.63, 10.1, 7.28], [5.96, 4.29, 10.35], [8.25, 9.15, 10.34], [1.21, 4.47, 3.5], [0.99, 2.59, 9.89], [8.05, 4.65, 6.41], [3.37, 9.9, 0.46], [9.78, 5.05, 4.92], [8.05, 1.81, 8.2], [4.04, 3.21, 9.37], [1.56, 8.64, 1.86], [6.59, 2.41, 4.49], [6.8, 7.03, 9.92], [6.74, 7.71, 4.76], [10.36, 0.25, 4.44], [7.31, 1.04, 1.01], [7.57, 0.31, 4.24], [0.36, 3.62, 7.42], [10.19, 2.74, 1.62], [2.31, 7.14, 3.52], [3.78, 5.33, 10.37], [8.39, 6.96, 6.35]], "Si": [[6.8, 3.54, 3.38], [0.45, 3.87, 9.09], [4.0, 5.35, 6.34], [4.24, 2.5, 2.54], [1.79, 9.82, 0.76], [2.91, 5.97, 9.14], [8.98, 10.03, 3.9], [8.59, 0.07, 0.85], [7.83, 7.68, 0.57]], "Y": [[2.72, 5.36, 2.13], [6.41, 0.02, 8.02], [1.26, 2.11, 3.49], [0.48, 5.95, 6.77], [3.75, 1.75, 6.05], [7.73, 3.08, 10.07], [0.3, 9.49, 6.39]]}}, "density": {"method": "The volume that VASP's r²SCAN+rVV10 gave after the learned potential's quench.", "known_error": "It was 4% from the measured density (root mean square) in 45 oxide glasses and dense films.", "g_per_cm3": 3.06}, "thermal_conductivity": {"method": "Calculated by the harmonic theory of Allen and Feldman, in r²SCAN+rVV10 without spin, by our plane-wave PAW DFT code. That relaxed the cell's atoms again at its volume, to 0.003 eV/Å, and found its force constants by perturbation theory, at 500 eV and Γ. They were interpolated to 4×4×4 wavevectors, with the long-ranged forces of the Born charges. A mode's diffusivity sums its couplings to the others by the heat flux, and we gave that sum's delta function a Gaussian's standard deviation of 1.7 meV, which is four spacings of the lower half of the modes. The modes have Bose–Einstein statistics, and the structure is frozen at every temperature. Anharmonicity, the long free paths of sound waves, any electrons' heat and a film's interfaces are left out.", "known_error": "It usually reads low, and it failed its check on films. For about 55 bulk oxide glasses at room temperature, it gave a median 0.8 of the measured value, and 0.65 to 1.1 for eight in ten. About a quarter of those were measured as diffusivities, which we multiplied by our own heat capacities. For 19 oxide and nitride films the median was 0.8 too, but that range was 0.5 to 1.6, and it predicted the changes between one laboratory's films no better than assuming none. In–Zn and In–Ga–Zn oxides read 0.45 to 0.75, and no oxide of Hf or Zr could be checked. Other temperatures are nearly unchecked, and the cold values can be much lower still, as Si₃N₄'s was at 100 K.", "at_300_k_w_per_m_k": 0.715, "along_x_y_and_z_at_300_k_w_per_m_k": [0.731, 0.676, 0.737], "by_temperature_w_per_m_k": {"100 K": 0.377, "150 K": 0.507, "200 K": 0.597, "250 K": 0.663, "300 K": 0.715, "400 K": 0.791, "500 K": 0.843, "600 K": 0.88}}, "dielectric_response": {"method": "Perturbation theory in r²SCAN+rVV10 by our DFT code, on a shifted 2×2×2 mesh, with the ions' part from the harmonic modes at Γ. One soft mode can dominate that part in a cell.", "known_error": "These weren't themselves checked against measurements. In 356 oxide cells both constants were a median 2% above those of a method in VASP, whose static constant erred by about 25% against measured oxides. That one was 1.6 to 1.8 times too high for five of nine films with much La or Zr, and only 0.4 to 0.6 of the four highest measured constants, those of Nb₂O₅, SrTa₂O₆, LaLuO₃ and a bismuth borate.", "electronic_dielectric_constant": 2.71, "static_dielectric_constant": 6.81, "mean_born_charges_e": {"B": 2.28, "O": -1.73, "Si": 3.37, "Y": 3.67}}, "run_times": ["r²SCAN+rVV10 relaxation, perturbation theory with a field and Allen–Feldman sums in our DFT code (97 atoms): 359 s on 16 vCPUs (AMD EPYC)."]}